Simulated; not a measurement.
{"formula": "Fe5Ga2Si", "space_group": "I4/mmm", "property": "surface energy and work function", "of": {"face": "(1 0 0)", "termination": "Fe5Ga2Si, with Fe5Ga2Si at 1.82 Å beneath it as cut"}, "method": {"name": "r²SCAN on a slab", "program": "dft", "known_error": "In our r²SCAN tests on four faces of Fe and Ni, work functions were 0.25 to 1.0 eV too low, and Fe's mean surface energy matched measurement; other magnets' are untested."}, "notes": ["The slab was started in the crystal's magnetic order, and no other was tried at the face.", "The surface stress is rough: in our test on one face of a metal, it went from 0.8 to 1.9 N/m with the mesh and the thickness.", "The moments are sizes, for each element's outermost atoms, however deep those lie. Each is within a sphere whose radius is about 0.4 of its atom's shortest bond, so a change in that bond at the face changes the value by that alone.", "The cut breaks 22.3 Fe–Fe (2.56 to 2.57 Å), 14.9 Fe–Ga (2.60 to 2.67 Å), 14.9 Fe–Si (2.56 to 2.57 Å) and 7.4 Ga–Ga (2.57 Å) bonds per nm², for the two new faces together.", "The slab is bare and stoichiometric. A learned potential (PET-OMat) chose its cut and starting positions, from which r²SCAN relaxed it. A reconstruction may have been missed, and no other thickness was tried.", "The remaining notes are on the crystal's structure and ground state.", "r²SCAN puts the magnetic metals Cr, Fe and Co too low in energy beside many of their compounds, so one that has been made can seem unstable, most of all where that element is among its competing phases.", "r²SCAN can give a metal moments that are too large, or that the real one lacks, and can choose the wrong order."], "caution": "The crystal's structure or ground state is in some doubt; see the notes after the results.", "structure": {"cell": {"a": 3.634, "c": 14.821}, "sites": [["Fe", "2a", 0, 0, 0], ["Fe", "8g", 0, 0.5, 0.1213], ["Ga", "4e", 0, 0, 0.2464], ["Si", "2b", 0, 0, 0.5]], "relaxed_in": "r²SCAN", "starting_structure": "a calculated one from the Alexandria database", "slab": {"atoms": 48, "thickness_A": 10.9, "surface_cell": {"a": 3.63, "b": 14.82, "gamma": 90.0}}}, "values": {"surface_energy_J_per_m2": 1.73, "work_function_eV": 4.56, "tensile_surface_stress_averaged_over_directions_N_per_m": 2.4, "outer_atoms_move_out_from_slab_middle_A": {"Fe": {"least": -0.15, "greatest": -0.04}, "Ga": 0.3, "Si": -0.15}, "moment_within_spheres_of_topmost_atoms_μB": {"Fe": 2.83}, "their_moment_within_spheres_in_the_crystal_μB": {"Fe": 2.62}}, "ground_state": {"method": "r²SCAN", "program": "dft", "energy_above_hull_meV_per_atom": 46, "magnetic_order": "antiferromagnetic"}, "notes_on_the_results": {"notes": ["The remaining notes are on the crystal's structure and ground state.", "The crystal's relaxation moved far from the starting structure."]}, "run_times": {"this_property": ["The learned potential PET-OMat, first guess at the structure, which DFT may not use (16 atoms): 8 s on 4 vCPUs (AMD EPYC).", "The learned potential PET-OMat, screening and relaxations of candidate slabs, 4 runs: from 11 s (at most 101 atoms) to 2.8 min (at most 96 atoms, 10 faces) on 16 vCPUs (AMD EPYC), summing to 4.9 min.", "r²SCAN relaxation in a fixed cell, 3 runs (spin-polarised, cell with vacuum): from 18 s (16 atoms, 100 k-points, 5 steps) to 4.5 min (48 atoms, 30 k-points, 7 steps) on 16 vCPUs, summing to 8.4 min.", "r²SCAN single point (48 atoms, 60 k-points, spin-polarised, cell with vacuum): 8 s on one H100 GPU.", "r²SCAN single point (16 atoms, 1,080 k-points, spin-polarised): 3.0 min on 4 vCPUs (Intel Xeon Platinum 8488C).", "r²SCAN single point, 4 runs (spin-polarised): from 31 s (16 atoms, 1,125 k-points) to 3.8 min (48 atoms, 60 k-points, cell with vacuum) on 16 vCPUs, summing to 6.0 min.", "Together these used 5.3 vCPU-hours and 8 s of an H100.", "These runs were for 3 cuts of its faces together."]}}